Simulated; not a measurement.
{"formula": "Ni5AuAl4", "space_group": "P4/mmm", "property": "relaxed structure and formation energy", "method": {"name": "r²SCAN", "program": "dft", "known_error": "On alloys and other crystals with few anions or none in our tests, it missed measured formation enthalpies by 0.05 eV per atom and volumes by 1.5% on average. Its competing phases and elements may have used any of our builds. Put on one zero, their energies agreed within 0.13 meV per atom in nine of ten, but about one magnetic run in fifty ended in another state."}, "notes": ["A learned potential took the relaxation's first steps, and DFT finished it. No distortion of lower symmetry was looked for, except any that an order of spins or orbitals brings, so the crystal may be unstable against one.", "The values with spin–orbit coupling rest on a further run, with no atom moved. All the others leave it out.", "The hull is built from a list of measured and predicted phases of these elements, in the same method. Most of those were relaxed by a learned potential and then loosely by DFT, which in a few left the potential's cell as it was.", "In our tests the cohesive energies of 22 transition metals missed by 0.4 eV per atom on average, and a compound carries its elements' errors in proportion.", "The states at the Fermi level are averaged over about 0.1 eV.", "A label such as Ni1 counts that element's sites, in the structure's order.", "The formation energy is relative to ferromagnetic fcc Ni, fcc Au and fcc Al.", "Our list of phases has no other structure of this formula, so none was compared."], "structure": {"cell": {"a": 2.871, "c": 14.753}, "sites": [["Ni", "1a", 0, 0, 0], ["Ni", "2g", 0, 0, 0.1928], ["Ni", "2g", 0, 0, 0.3811], ["Au", "1d", 0.5, 0.5, 0.5], ["Al", "2h", 0.5, 0.5, 0.0967], ["Al", "2h", 0.5, 0.5, 0.2911]], "relaxed_in": "r²SCAN", "before_relaxation": {"source": "a calculated one from the Alexandria database", "space_group": "P4/mmm", "cell": {"a": 2.926, "c": 14.67}, "sites": [["Ni", "1a", 0, 0, 0], ["Ni", "2g", 0, 0, 0.1924], ["Ni", "2g", 0, 0, 0.3806], ["Au", "1d", 0.5, 0.5, 0.5], ["Al", "2h", 0.5, 0.5, 0.0964], ["Al", "2h", 0.5, 0.5, 0.2913]]}}, "values": {"formation_energy_eV_per_atom": -0.534, "energy_above_hull_meV_per_atom": 27, "cohesive_energy_eV_per_atom": 4.64, "band_gap_eV": 0.0, "states_at_fermi_level_per_eV_per_atom": 0.45, "unenhanced_sommerfeld_coefficient_mJ_per_K2_per_mol_of_atoms": 1.05, "density_g_per_cm3": 8.17, "volume_Å3_per_atom": 12.16, "magnetic_order": "none", "formation_energy_with_spin_orbit_eV_per_atom": -0.537, "band_gap_with_spin_orbit_eV": 0.0, "states_at_fermi_level_with_spin_orbit_per_eV_per_atom": 0.45, "dimensions_of_bonding": 3, "is_polar": false, "nearest_neighbours_Å": {"Ni–Al": 2.43, "Ni–Au": 2.68}, "neighbours": {"Ni1": "8 Al at 2.48 Å and 6 Ni (2 at 2.84 and 4 at 2.87 Å)", "Ni2": "8 Al (4 at 2.48 and 4 at 2.49 Å) and 6 Ni (1 at 2.78, 1 at 2.84 and 4 at 2.87 Å)", "Ni3": "4 Al at 2.43 Å, 4 Au at 2.68 Å and 5 Ni (1 at 2.78 and 4 at 2.87 Å)", "Au": "8 Ni at 2.68 Å and 4 Au at 2.87 Å", "Al1": "8 Ni at 2.48 Å and 6 Al (1 at 2.85 and 5 at 2.87 Å)", "Al2": "8 Ni (4 at 2.43 and 4 at 2.49 Å) and 5 Al at 2.87 Å"}, "shortest_distances_of_other_pairs_Å": {"Au–Al": 3.08}, "lowest_mixture_of_other_formulas": [{"formula": "NiAl", "space_group": "Pm-3m", "share_of_atoms": 0.5, "formation_energy_eV_per_atom": -0.676, "structure_is_from": "the Materials Project"}, {"formula": "Ni5Al3", "space_group": "Cmmm", "share_of_atoms": 0.4, "formation_energy_eV_per_atom": -0.559, "structure_is_from": "the Materials Project"}, {"formula": "Au", "share_of_atoms": 0.1}], "energy_above_that_mixture_meV_per_atom": 27}, "notes_on_the_results": {"notes": ["No lower state came from starting with parallel spins."]}, "run_times": {"relaxation_and_ground_state": ["The learned potential PET-OMat, first guess at the structure, which DFT may not use (10 atoms): 10 s on 4 vCPUs (AMD EPYC).", "r²SCAN single point, 5 runs (10 atoms): from 7 s (288 k-points, light settings) to 20 s (864 k-points) on 4 vCPUs (AMD EPYC), summing to 70 s.", "r²SCAN relaxation (10 atoms, 324 k-points, 6 steps): 23 s on 4 vCPUs (AMD EPYC).", "r²SCAN relaxation (10 atoms, 864 k-points, 4 steps): 12 s on 16 vCPUs (AMD EPYC).", "r²SCAN single point with band energies (10 atoms, 392 k-points, bands at 198 k-points): 10 s on 16 vCPUs (AMD EPYC).", "r²SCAN single point with density of states (10 atoms, 162 k-points, 1,296-point k-mesh for the density of states): 20 s on 4 vCPUs (AMD EPYC).", "r²SCAN+SOC single point with density of states (10 atoms, 162 k-points, 1,296-point k-mesh for the density of states): 16 s on 16 vCPUs (AMD EPYC).", "Together these used 18 vCPU-minutes."]}}